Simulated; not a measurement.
{"formula": "AgGeTeO6", "space_group": "C2/c", "property": "dielectric response", "method": {"name": "r²SCAN finite displacements for the vibrations and the Born charges, by forces and Berry phases, and HSE06 perturbation theory for the electronic permittivity, at 0 K, in its magnetic order", "program": "dft", "known_error": "In our tests of this method on magnetic insulators in which HSE06 gave a value, most of them with a U, the electronic permittivity was typically 5% from the measured one (12 crystals, whose mean errors reached 10%), and the static one typically 7% (15, many measured at room temperature, whose mean errors reached 21%), but no tested crystal had a moment on a 4d or 5d metal."}, "notes": ["Perturbation theory here doesn't take r²SCAN with spin, so the electronic permittivity is HSE06's, on the same structure.", "The indices and the reflectance, at normal incidence, hold well below the gap and above the vibrations, and the polarisability is by Clausius and Mossotti's relation. A single permittivity is a mean over directions, and the single index and the reflectance follow from the mean electronic permittivity. The principal indices are listed lowest first, and the birefringence is their spread.", "Tensors have x along a and y in the plane of a and b, and a Born tensor is that of the atom at its site's listed position, with a row for each direction of the field. An element's sites are numbered in the structure's order.", "The listed frequencies are harmonic, at Γ and transverse, with each degenerate set given once. Stability away from Γ wasn't calculated.", "The values leave out spin–orbit coupling.", "The remaining notes are on the crystal's structure and ground state.", "r²SCAN can choose the wrong magnetic order, or give one to a crystal that really has none."], "caution": "Some of these results are doubtful; see the notes after them.", "values": {"static_permittivity": 10.7, "electronic_permittivity": 4.91, "ionic_permittivity": 5.78, "refractive_index": 2.22, "principal_refractive_indices": [2.123, 2.166, 2.351], "birefringence": 0.228, "reflectance_below_the_gap": 0.143, "electronic_polarisability_Å3_per_formula_unit": 14.5, "static_permittivity_tensor": [[11.3, 0, 0.4], [0, 10.7, 0], [0.4, 0, 10.1]], "electronic_permittivity_tensor": [[5.12, 0, 0.42], [0, 4.51, 0], [0.42, 0, 5.1]], "born_charges_e": [{"site": "Ag", "mean": 2.52, "tensor": [[2.67, 0.6, 0.2], [0.73, 2.1, 0.21], [0.15, -0.48, 2.79]]}, {"site": "Ge", "mean": 4.06, "tensor": [[5.33, 0, 0.19], [0, 3.6, 0], [-1.26, 0, 3.25]]}, {"site": "Te", "mean": 5.25, "tensor": [[4.49, 0, 0.34], [0, 6.64, 0], [1.75, 0, 4.61]]}, {"site": "O1", "mean": -2.08, "tensor": [[-1.98, -0.33, -1.02], [-0.08, -2.38, -0.2], [-0.83, -0.25, -1.9]]}, {"site": "O2", "mean": -1.94, "tensor": [[-2.21, 0.36, 0.24], [0.37, -1.9, 0.53], [0.16, 0.3, -1.71]]}, {"site": "O3", "mean": -1.89, "tensor": [[-2.06, 0.04, 0.41], [0.17, -1.89, 0.4], [0.35, 0.75, -1.72]]}], "infrared_active_frequencies_cm-1": [95, 100, 144, 162, 164, 168, 182, 228, 236, 294, 324, 325, 338, 339, 341, 477, 481, 542, 542, 550, 592, 609, 647, 665, 700, 703, 714], "permittivity_that_each_adds": [0.13, 0.09, 0.24, 0.56, 0.09, 0.23, 0.02, 0.03, 0.02, 0.05, 0.84, 0.75, 0.05, 0.07, 0.01, 0.27, 0.2, 0.6, 0.6, 0.72, 0.02, 0.0, 0.15, 0.0, 0.0, 0.03, 0.02], "other_optical_frequencies_cm-1": [54, 67, 118, 156, 241, 246, 294, 328, 335, 339, 342, 352, 462, 466, 530, 546, 563, 589, 606, 659, 660, 684, 698, 714], "highest_polar_longitudinal_frequency_cm-1": 732}, "structure": {"cell": {"a": 5.027, "b": 8.854, "c": 9.692, "beta": 93.04}, "sites": [["Ag", "4a", 0, 0, 0], ["Ge", "4e", 0, 0.3635, 0.25], ["Te", "4e", 0, 0.6972, 0.25], ["O", "8f", 0.1408, 0.4734, 0.8577], ["O", "8f", 0.1939, 0.2201, 0.3556], ["O", "8f", 0.1968, 0.154, 0.8622]], "relaxed_in": "r²SCAN", "starting_structure": "a calculated one from the Alexandria database"}, "ground_state": {"method": "r²SCAN", "program": "dft", "energy_above_hull_meV_per_atom": 7, "magnetic_order": "antiferromagnetic", "kind_of_order_is_decided_in_this_method": false}, "notes_on_the_results": {"notes": ["Of the 5.78 that the ions add to the mean permittivity, 0.84 comes from the vibration at 324 cm⁻¹ (kinetic energy 62% O and 36% Ge), 0.75 from that at 325 cm⁻¹ (86% O) and 0.72 from that at 550 cm⁻¹ (75% O and 17% Ge). The lowest vibration that adds 0.1 or more is at 95 cm⁻¹ (93% Ag), and adds 0.13. The polar vibrations' mean frequency, weighted by what each adds and taken over inverse squares, is 247 cm⁻¹.", "The lowest optical vibration's kinetic energy is 46% Te, 32% O and 22% Ge, and the highest one's 92% O.", "Where the gap without exact exchange is narrow or closed, as it is here, HSE06's electronic permittivity can be far off.", "The structure's symmetry forbids piezoelectricity.", "For comparison, the crystal was relaxed again and calculated wholly in PBEsol, with a U of 5 eV on Ag. Its volume there is 0.8% larger. Its gap on the k-mesh is then 0.80 eV. That gives a mean electronic permittivity of 8.17 and a static one of 14.4, with the lowest vibration at 52 cm⁻¹. That relaxation, and any run in PBEsol with phonons or Berry phases, count in this record's times, but not in its values.", "The remaining notes are on the crystal's structure and ground state.", "The crystal's relaxation began in space group P-31c with 18 atoms in the primitive cell, and didn't keep that symmetry.", "The magnetic order is undecided, since the states that were compared may fill their orbitals differently.", "Against the structure on which the magnetic orders were first compared, the lowest one's relaxation strains the crystal by up to 2.9% and shifts atoms by up to 0.30 Å.", "Without a U, the gap in r²SCAN of a compound with moments on an open d shell can be several times too narrow."]}, "run_times": {"this_property": ["r²SCAN finite-difference Γ-point phonons with their ground state (36 atoms, 90 k-points, spin-polarised): 37 min on 16 vCPUs (Intel Xeon).", "r²SCAN single point with Berry-phase polarisation, 28 runs (36 atoms, 160 k-points, spin-polarised): 51 s to 10 min each on 16 vCPUs, summing to 1.9 h.", "HSE06 single point (36 atoms, 24 k-points, spin-polarised): 1.9 min on 16 vCPUs (Intel Xeon).", "HSE06 DFPT permittivity and Born charges with their ground state (36 atoms, 24 k-points, further k-points of its own for the field's response, spin-polarised): 31 min on 32 vCPUs (Intel Xeon).", "PBEsol+U single point, 2 runs (36 atoms, 24 k-points, spin-polarised): 23 to 25 s each on 4 vCPUs (AMD EPYC).", "PBEsol+U single point, 2 runs (36 atoms, spin-polarised): 20 s (90 k-points) and 32 s (128 k-points) on 16 vCPUs (AMD EPYC).", "PBEsol+U search for the lowest filling of the orbitals (36 atoms, 6 k-points, spin-polarised, light settings): 19 s on 4 vCPUs (AMD EPYC).", "PBEsol+U relaxation (36 atoms, 54 k-points, spin-polarised, 7 steps): 32 s on 16 vCPUs (AMD EPYC).", "PBEsol+U single point with band energies, 2 runs (36 atoms, 90 k-points, spin-polarised): 43 s (bands at 46 k-points) and 69 s (bands at 121 k-points) on 16 vCPUs (AMD EPYC).", "PBEsol+U DFPT Γ-point phonons, permittivity and Born charges with their ground state (36 atoms, 54 k-points, further k-points of its own for the field's response, spin-polarised): 11 min on 16 vCPUs (Intel Xeon).", "Together these used 61 vCPU-hours."]}}